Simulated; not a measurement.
{"formula": "CaTe", "space_group": "Fm-3m", "property": "an insulator's quasiparticle gap, as photoemission measures it", "method": {"name": "G₀W₀, starting from the crystal as relaxed in r²SCAN+rVV10", "program": "dft", "settings": {"start": "HSE06"}, "as_run": ["G₀W₀ from HSE06, by the DFT code, on the structure that r²SCAN+rVV10 relaxed in the DFT code, with the screening's full dependence on frequency and without spin–orbit coupling or phonons."], "by_quantity": ["band gap, least direct gap: G₀W₀ from HSE06"], "in_general": "One step of many-body perturbation theory corrects a starting functional's band edges for screened exchange and correlation. Excitons, phonons and spin–orbit coupling, which usually lower absorption edges, are left out. Started from r²SCAN it averaged 0.1 eV above 24 simple solids' measured gaps, and started from HSE06 0.3, scattering by 0.2. From r²SCAN, shallow filled d levels left gaps too narrow, by 1.4 eV in CuCl and 0.5 in ZnO, probably partly because our basis is incomplete. The DFT code calculates the quasiparticle levels. Our own scripts extrapolate them in plane waves and k-points, interpolate the corrections onto the crystal's denser bands, and for heavy atoms may estimate spin–orbit coupling from its effect in r²SCAN."}, "notes": ["G₀W₀ from HSE06, by the DFT code, on the structure that r²SCAN+rVV10 relaxed in the DFT code, with the screening's full dependence on frequency and without spin–orbit coupling or phonons."], "structure": {"cell": {"a": 6.348}, "sites": [["Ca", "4a", 0, 0, 0], ["Te", "4b", 0.5, 0.5, 0.5]], "relaxed_in": "r²SCAN+rVV10", "starting_structure": "a measured one from the Crystallography Open Database"}, "values": {"band_gap_by_G₀W₀_from_HSE06_in_eV": 3.21, "least_direct_gap_by_G₀W₀_from_HSE06_in_eV": 4.43, "excess_of_the_least_direct_gap_over_the_band_gap_by_G₀W₀_from_HSE06_in_eV": 1.21}, "notes_on_the_results": {"notes": ["Band gap by G₀W₀: 3.21 eV, indirect, from Γ to X. The least direct gap is 4.43 eV, at X.", "In HSE06, G₀W₀'s two edge states lie 2.29 eV apart. With bare exact exchange in place of HSE06's exchange and correlation they would lie 7.7 eV apart, so screening takes back 4.5 eV. The quasiparticles' weights Z are 0.80 at the top and 0.81 at the bottom.", "Convergence: 128 k-points, with the screening and the empty bands cut off at 100 eV, give an unconverged 3.09 eV. Extrapolating the mesh, from 64 and 128 points, changes that by +0.03 eV. Extrapolating the basis, by runs with harder PAW files and cutoffs of up to 600 eV on a coarser mesh, from r²SCAN, changes it by +0.10 eV. The numerical error is about ±0.06 eV, mostly from the basis.", "Spin–orbit coupling narrows r²SCAN's gap by 0.28 eV."], "on_the_method": {"caveats": ["The numerical error is about ±0.06 eV, mostly from the basis."], "uncertainty_of_the_calculation": {"band gap": "0.06 eV"}}}, "run_times": {"this_calculation": ["G₀W₀@HSE06 quasiparticle energies with their ground state, 2 runs (2 atoms, 158 bands, 100 eV screening cutoff): 20 s (4×4×4 k-mesh) and 34 s (128 k-points) on 4 vCPUs (AMD EPYC).", "G₀W₀@r²SCAN quasiparticle energies with their ground state, 4 runs (2 atoms, 2×2×2 k-mesh): from 4 s (158 bands, 100 eV screening cutoff) to 3.7 min (2,147 bands, 600 eV screening cutoff) on 4 vCPUs (AMD EPYC), summing to 5.4 min.", "r²SCAN+rVV10 single point with band energies (2 atoms, 5×5×5 k-mesh, bands at 9 k-points): 2 s on 4 vCPUs (AMD EPYC).", "r²SCAN single point, 2 runs (2 atoms): 1 s (5×5×5 k-mesh) and 1 s (9×9×9 k-mesh) on 4 vCPUs (AMD EPYC).", "r²SCAN single point with band energies, 4 runs (2 atoms, 5×5×5 k-mesh): from 1 s (bands at 48 k-points) to 2 s (bands at 4 k-points) on 4 vCPUs (AMD EPYC), summing to 5 s.", "r²SCAN+SOC single point with band energies (2 atoms, 5×5×5 k-mesh, with a search for the band edges over many further k-points): 7 s on 4 vCPUs (AMD EPYC).", "Together these used 26 vCPU-minutes."]}}